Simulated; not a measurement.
{"formula": "Nb0.75Au0.25", "space_group": "Im-3m", "property": "random alloy", "of": {"alloy": "Nb1-xAux", "x": 0.25}, "method": {"name": "r²SCAN on a special quasirandom cell of 60 atoms, at 0 K and without the entropy of mixing", "program": "The DFT code, and icet 4.0 for the arrangement", "known_error": "In our tests on six alloys of two metals, the mixing energy missed the measured or fitted one by 17 meV per atom on average, and by 48 in Cu–Au."}, "notes": ["Neither end member was found to have moments, and the cell was calculated without spin.", "The distances are means over each shared site's 8 nearest atoms."], "values": {"mixing_energy_meV_per_atom": -57.7, "interaction_parameter_eV_per_shared_site": -0.308, "formation_energy_eV_per_atom": -0.053, "density_g_per_cm3": 11.1, "volume_Å3_per_atom": 17.78, "volume_above_vegards_law_percent": -0.7, "mean_nearest_neighbour_distances_Å": {"Nb–Nb": 2.84, "Nb–Au": 2.87, "Au–Au": 2.9}}, "structure": {"cell": {"a": 3.289}, "sites": [[{"Nb": 0.75, "Au": 0.25}, "2a", 0, 0, 0]], "relaxed_in": "r²SCAN", "starting_structure": "one between the relaxed Nb and Au, both begun in the structure of Nb, which is a measured one from the Crystallography Open Database"}, "ground_state": {"method": "r²SCAN", "program": "dft", "energy_above_hull_meV_per_atom": 82}, "notes_on_the_results": {"notes": ["Among measured and predicted phases the hull is of Nb13Au3 (Pmmm) and Nb3Au2 (I4/mmm), and lies 140 meV per atom below the end members in this structure, from which the mixing energy is taken.", "The mixing energy takes the end members on their usual meshes, and would be −58.1 meV per atom with them on the cell's own k-points. In our tests on small cells of metals, the k-points left errors of up to 4 meV per atom in the mixing energy.", "The structure is the supercell's average, in Nb's symmetry, and the atoms lie up to 0.27 Å from its sites. A learned potential took the relaxation's first steps, and DFT finished it.", "The formation energy is relative to fcc Au and bcc Nb.", "Another structure of this formula, a measured one (COD 1510254) in space group Pm-3n, lies 76 meV per atom below the crystal. That structure has a formation energy of −0.129 eV per atom and 17.8 Å³ per atom, and is listed with 8 atoms in its primitive cell. On its own mesh of k-points, that structure's gap is zero in r²SCAN (a full calculation may find another magnetic order, and a gap that differs by about 1 eV)."]}, "run_times": {"this_property": ["r²SCAN single point, 13 runs: from 1 s (1 atom, 8×8×8 k-mesh, spin-polarised) to 19 s (1 atom, 4,800 k-points) on 4 vCPUs (AMD EPYC), summing to 65 s.", "r²SCAN single point (60 atoms, 80 k-points): 5.2 min on 16 vCPUs (AMD EPYC).", "r²SCAN relaxation, 6 runs (1 atom): from 1 s (13×13×13 k-mesh, 2 steps) to 9 s (23×23×23 k-mesh, 5 steps) on 4 vCPUs (AMD EPYC), summing to 36 s.", "r²SCAN relaxation (60 atoms, 48 k-points, 4 steps): 15 min on 16 vCPUs (AMD EPYC).", "r²SCAN single point with band energies, 2 runs (1 atom, 14×14×14 k-mesh, bands at 376 k-points): 2 to 3 s each on 4 vCPUs.", "The learned potential PET-MAD, first guess at the structure, which DFT may not use (1 atom): 18 s on 4 vCPUs (Intel Xeon).", "The learned potential PET-MAD, relaxations of the shaken end members, with the choice of their supercell (60 atoms): 54 s on 4 vCPUs (Intel Xeon).", "icet and the learned potential PET-MAD, search for a special quasirandom structure, and its relaxation to start DFT from (60 atoms): 35 s on 4 vCPUs (Intel Xeon).", "r²SCAN relaxation, unconverged (60 atoms, 48 k-points, 6 steps): 24 min on 16 vCPUs (AMD EPYC).", "Together these used 12 vCPU-hours.", "Its runs, timed or not, include those on its pure end members."]}}